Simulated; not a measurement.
{"formula": "Ag7NbS6", "space_group": "P1", "property": "Bader charges", "method": {"name": "r²SCAN, with Bader's analysis of the density", "program": "our DFT code", "known_error": "In our tests on over 100 crystals, our DFT code's and VASP's mean charges of an element differed by 0.01 e in the median, and by about 0.3 e at most, in perchlorates, where our DFT code's match a calculation with all the electrons."}, "notes": ["Sites are numbered by element in the order of the structure's list, and are given only where an element's atoms differ by 0.05 e or more.", "A Bader charge is not an oxidation state: in a salt it's usually smaller, and in an alloy it also counts how the atoms share the space.", "Our own script averages the atoms' charges, and gives any maximum of the density on a bond between two like atoms of a non-metal or metalloid to those atoms.", "The remaining notes are on the crystal's structure and ground state.", "r²SCAN puts Cu's and Ag's filled d levels too high, so such a compound's gap is typically 0.6 to 1.1 eV too narrow, and can close."], "values": {"mean_charges_e": {"Ag": 0.4, "Nb": 1.87, "S": -0.77}, "charges_of_unlike_sites_e": {"Ag1": 0.41, "Ag2": 0.41, "Ag3": 0.43, "Ag4": 0.36, "Ag5": 0.35, "Ag6": 0.42, "Ag7": 0.38, "S1": -0.73, "S2": -0.8, "S3": -0.77, "S4": -0.79, "S5": -0.73, "S6": -0.81}, "mean_basin_volumes_Å3": {"Ag": 19.6, "Nb": 13.2, "S": 24.4}}, "structure": {"cell": {"a": 7.282, "b": 7.412, "c": 7.423, "alpha": 115.79, "beta": 118.73, "gamma": 93.5}, "sites": [["Ag", "1a", 0, 0, 0], ["Ag", "1a", 0.0437, 0.6694, 0.1599], ["Ag", "1a", 0.3225, 0.4971, 0.6529], ["Ag", "1a", 0.528, 0.8174, 0.5908], ["Ag", "1a", 0.6766, 0.1045, 0.1155], ["Ag", "1a", 0.7653, 0.552, 0.3891], ["Ag", "1a", 0.9189, 0.344, 0.6737], ["Nb", "1a", 0.2186, 0.0875, 0.6916], ["S", "1a", -0.0025, 0.3704, 0.2298], ["S", "1a", 0.2823, 0.8986, 0.8816], ["S", "1a", 0.357, 0.04, 0.4554], ["S", "1a", 0.3487, 0.4455, 0.9808], ["S", "1a", 0.7276, 0.6081, 0.7391], ["S", "1a", 0.8357, 0.952, 0.4205]], "relaxed_in": "r²SCAN", "starting_structure": "a calculated one from the Alexandria database"}, "ground_state": {"method": "r²SCAN", "program": "our DFT code", "energy_above_hull_meV_per_atom": 36, "magnetic_order": "none"}, "run_times": {"this_property": ["Our DFT code, r²SCAN single point with Bader charges (14 atoms, 5×5×5 k-mesh): 22 s on 16 vCPUs (AMD EPYC)."]}}